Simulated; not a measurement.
{"formula": "Fr3H2I", "space_group": "P-3m1", "property": "spin–orbit splittings at the band edges", "method": {"name": "r²SCAN with spin–orbit coupling", "program": "dft", "known_error": "In our tests on 11 semiconductors with no atom heavier than tellurium, r²SCAN's split-off energies were typically 5% under the measured ones (in Carrier and Wei, arXiv:cond-mat/0403409), while its gaps are usually too narrow, and its spin splittings have had only one test against measurement (Sakano et al., arXiv:1205.3005)."}, "notes": ["The bands, and so the gap, were made self-consistent with spin–orbit coupling, with no atom moved.", "The crystal has an inversion, which with time reversal keeps every level twofold, so no band's spins are split.", "The remaining notes are on the crystal's structure and ground state.", "Nearly all the compounds of Fr from which the hull is built are copies of like elements' compounds, so a missing competing phase is likelier than usual.", "The gap in r²SCAN+rVV10 is typically 20 to 30% too narrow, by our tests."], "structure": {"cell": {"a": 4.837, "c": 12.076}, "sites": [["Fr", "1a", 0, 0, 0], ["Fr", "2d", "1/3", "2/3", 0.2836], ["H", "2d", "1/3", "2/3", 0.8578], ["I", "1b", 0, 0, 0.5]], "relaxed_in": "r²SCAN+rVV10", "starting_structure": "a guess, made by putting other elements into another crystal's structure, with its cell estimated from like compounds, by learned potentials and a fit to DFT's volumes"}, "values": {"r²SCAN_gap_without_the_coupling_eV": 2.7, "r²SCAN_gap_with_the_coupling_eV": 2.68, "valence_top_at": "M", "conduction_bottom_at": "Γ", "valence_spin_splitting_meV": 0, "valence_spin_splitting_coefficient_α_eV_Å": 0, "conduction_spin_splitting_meV": 0, "conduction_spin_splitting_coefficient_α_eV_Å": 0}, "ground_state": {"method": "r²SCAN+rVV10", "program": "dft", "energy_above_hull_meV_per_atom": 44, "magnetic_order": "none"}, "notes_on_the_results": {"notes": ["Without the coupling, neither edge is a threefold level that lies clear of the other bands, so no split-off energy is given."]}, "run_times": {"this_property": ["r²SCAN single point, 2 runs (6 atoms): 19 s (50 k-points) and 39 s (192 k-points) on 4 vCPUs (Intel Xeon).", "r²SCAN single point with band energies, 2 runs (6 atoms, 50 k-points): 26 s (bands at 19 k-points) and 28 s (bands at 51 k-points) on 4 vCPUs (Intel Xeon).", "r²SCAN+SOC single point with band energies (6 atoms, 50 k-points, with a search for the band edges over many further k-points): 34 s on 16 vCPUs (AMD EPYC).", "Together these used 17 vCPU-minutes."]}}